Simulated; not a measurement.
{"formula": "Pt5GaBi", "space_group": "P4/mmm", "property": "band gap", "method": {"name": "HSE06, without phonons or spin–orbit coupling, but for the values that name the coupling", "program": "dft", "known_error": "In our tests HSE06 closed several narrow gaps, of up to 0.3 eV, and an optical one of 0.75 eV. A zero can also be false where the real crystal has a lower symmetry."}, "values": {"band_gap_eV": 0.0, "band_gap_with_spin_orbit_eV": 0.0}, "structure": {"cell": {"a": 3.969, "c": 7.758}, "sites": [["Pt", "1a", 0, 0, 0], ["Pt", "4i", 0, 0.5, 0.2437], ["Ga", "1c", 0.5, 0.5, 0], ["Bi", "1b", 0, 0, 0.5]], "relaxed_in": "r²SCAN", "starting_structure": "a guess, made by putting other elements into another crystal's structure, and relaxing or resizing it with learned potentials"}, "ground_state": {"method": "r²SCAN", "program": "dft", "energy_above_hull_meV_per_atom": 84, "band_gap_eV": 0.0, "band_gap_with_spin_orbit_eV": 0.0, "magnetic_order": "none"}, "notes_on_the_results": {"notes": ["When HSE06 is made self-consistent with spin–orbit coupling, there is still no gap."]}, "run_times": {"this_property": ["HSE06 single point with band energies (7 atoms, 128 k-points, bands at 8 k-points): 19 s on 16 vCPUs (AMD EPYC).", "r²SCAN+SOC single point with band energies (7 atoms, 216 k-points, with a search for the band edges over many further k-points): 11 s on 16 vCPUs (AMD EPYC).", "HSE06+SOC single point with band energies (7 atoms, 128 k-points, bands at 3 k-points): 2.0 min on 16 vCPUs (AMD EPYC).", "Together these used 41 vCPU-minutes."]}}